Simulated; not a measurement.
{"formula": "Mg2IrSi", "space_group": "P6_3/mmc", "property": "electric field gradients and quadrupole couplings", "method": {"name": "r²SCAN", "program": "dft", "known_error": "These runs use's own PAW data, which differ from the ground state's."}, "notes": ["The gradients are for atoms at rest. Vzz is the tensor's principal value of largest size. A coupling is the size of eQVzz/h, for the isotope's tabulated quadrupole moment Q (Stone, IAEA, INDC(NDS)-0833, 2021).", "Spin–orbit coupling is left out, which can move the gradients at and beside Ir. In our tests it moved some heavy elements' by next to nothing, and Bi's in Bi₂Se₃ by over half."], "caution": "Some of these results are doubtful; see the notes after them.", "structure": {"cell": {"a": 4.167, "c": 8.835}, "sites": [["Mg", "4f", "1/3", "2/3", 0.584], ["Ir", "2c", "1/3", "2/3", 0.25], ["Si", "2b", 0, 0, 0.25]], "relaxed_in": "r²SCAN", "starting_structure": "a calculated one from the Open Quantum Materials Database"}, "values": {"sites": {"Mg": {"Vzz_1e21_V_per_m2": -0.26, "asymmetry": 0.0, "isotope": "25Mg", "quadrupole_coupling_size_MHz": 1.27, "highest_NQR_line_MHz": 0.38}, "Ir": {"Vzz_1e21_V_per_m2": -4.2, "asymmetry": 0.0, "Vzz_axis": "along c", "isotope": "191Ir", "quadrupole_coupling_size_MHz": 82.9, "highest_NQR_line_MHz": 41.5}, "Si": {"Vzz_1e21_V_per_m2": 7.5, "asymmetry": 0.0}}}, "ground_state": {"method": "r²SCAN", "program": "dft", "energy_above_hull_meV_per_atom": 0, "magnetic_order": "none"}, "notes_on_the_results": {"notes": ["By Löwdin's projections in the DFT code, Ir's d orbitals hold 8.46 electrons, and dxy + dx²−y² − (dxz + dyz)/2 − dz² is −0.12, with z along the axis of Vzz. These counts move charge from anions to cations, so they compare only between sites with like neighbours, and to about 0.03 electron. A positive imbalance makes Vzz more positive, but uneven p orbitals, which aren't counted, often outweigh it.", "The gradient at Ir is less sure than the known error says.", "At Mg and Si, a coarser mesh of k-points may change the gradient by up to a quarter, or by 0.04 × 10²¹ V/m² where it is small."]}, "run_times": {"this_property": ["r²SCAN single point with electric field gradients (8 atoms, 4,000 k-points): 37 s on 4 vCPUs (Intel Xeon).", "r²SCAN single point with electric field gradients on a coarser k-mesh as a check (8 atoms, 1,800 k-points): 29 s on 4 vCPUs (Intel Xeon).", "r²SCAN single point (8 atoms, 864 k-points): 11 s on 4 vCPUs (AMD EPYC).", "Together these used 5.1 vCPU-minutes."]}}